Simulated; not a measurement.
{"formula": "SrEu2(PO4)2", "space_group": "R-3m", "property": "effective masses", "method": {"name": "r²SCAN without spin–orbit coupling or phonons, as the bare bands' conductivity masses, averaged over each edge's carriers at 300 K", "program": "The DFT code and BoltzTraP2 26.3.1", "known_error": "We have no test on magnets or on bands as narrow as its holes', whose masses depend strongly on the functional, and whose real carriers often hop as small polarons."}, "notes": ["A carrier's mass is the harmonic mean over directions.", "The distance to the next band is the least at one k-point, among the states within 0.1 eV of the edge.", "A density-of-states mass is that of one band with both spins which would hold as many carriers.", "Spin–orbit coupling on its heavy atoms can change the masses markedly.", "The moments are held in their order, which a real crystal may have lost at 300 K. Another order, even of nearly the same energy, can halve or double a heavy mass.", "Values are capped at 50 mₑ. A heavier mass is only rough, and the interpolation's noise can make it far too light.", "r²SCAN puts europium's filled 4f states too high, so the holes here may be theirs where a real crystal's aren't.", "Coordinates of k are in the reciprocal axes of the conventional cell.", "The remaining notes are on the crystal's structure and ground state.", "r²SCAN can make the volume of a compound of divalent Eu 5% too small.", "r²SCAN puts europium's filled 4f states too high, so the real gap may be much wider than r²SCAN's.", "r²SCAN can choose the wrong magnetic order, or give one to a crystal that really has none."], "caution": "Some of these results are doubtful; see the notes after them.", "structure": {"cell": {"a": 5.385, "c": 19.778}, "sites": [["Sr", "3a", 0, 0, 0], ["Eu", "6c", 0, 0, 0.2053], ["P", "6c", 0, 0, 0.4064], ["O", "6c", 0, 0, 0.329], ["O", "18h", 0.1561, 0.8439, 0.5669]], "relaxed_in": "r²SCAN", "starting_structure": "a calculated one, made by putting other elements into a structure from the Materials Project or the Crystallography Open Database and relaxing it with the learned potential PET-OMat"}, "values": {"electron_mass_mₑ": 1.6, "electron_masses_by_direction_mₑ": {"in the ab plane": 1.9, "along c": 1.2}, "electron_density_of_states_mass_mₑ": 2.3, "effective_density_of_conduction_states_at_300_K_per_cm3": 8.9e+19, "conduction_bottom_at": "near k = (0.13, 0, 1.4)", "distance_to_the_next_conduction_band_of_its_spin_eV": 0.0, "distance_to_the_conduction_bottom_of_the_other_spin_eV": 0.68, "hole_mass_mₑ": "over 50", "hole_masses_by_direction_mₑ": {"in the ab plane": "over 50", "along c": "over 50"}, "hole_density_of_states_mass_mₑ": "over 50", "valence_top_at": "Γ", "distance_to_the_next_valence_band_of_its_spin_eV": 0.0, "distance_to_the_valence_top_of_the_other_spin_eV": "over 3"}, "ground_state": {"method": "r²SCAN", "program": "dft", "energy_above_hull_meV_per_atom": 8, "magnetic_order": "ferromagnetic", "kind_of_order_is_decided_in_this_method": false}, "notes_on_the_results": {"notes": ["The valence band comes within 0.02 eV of its top at a point near k = (0.13, 0, 1.4) too.", "Holes, whose edge lies at Γ: 170 mₑ in the ab plane and 400 along c, with a harmonic mean of 210. Their band comes within 0.02 eV of that edge at a point near k = (0.13, 0, 1.4), where the gap counts as direct. Their density-of-states mass, that of one band with both spins which would hold as many carriers as all their valleys do, is 55 mₑ. At the edge's own wavevector, the next band of its spin lies 0.02 eV lower. Among the states within 0.1 eV of the edge, that vertical distance falls to zero. The other spin's edge lies about 4.38 eV lower.", "The gap of these bands, 1.53 eV, is well under HSE06's, 3.74, so their edges may be other states than the real ones, or have other shapes.", "A check of the slopes at some points suggests that the interpolation makes the holes about 9% too heavy.", "The remaining notes are on the crystal's structure and ground state.", "Going by its formulas, the lowest mixture of competing phases holds more trivalent Eu than the crystal does. r²SCAN binds that ion too weakly, and so puts the crystal too low against that mixture.", "The magnetic order is undecided, since the lowest states are too close to rank with confidence.", "The gap depends on the order: in r²SCAN and on the same k-points, another state, with opposed spins and no net moment, has a gap that is 0.12 eV wider."]}, "run_times": {"this_property": ["r²SCAN single point with band energies, 5 runs (13 atoms, 242 k-points, spin-polarised): from 10 s (bands at 121 k-points) to 42 s (bands at 320 k-points) on 16 vCPUs, summing to 1.9 min.", "r²SCAN single point with band energies (13 atoms, 242 k-points, bands at 2 k-points, spin-polarised): 49 s on 4 vCPUs (Intel Xeon).", "BoltzTraP2, band interpolation and Boltzmann transport (13 atoms, 17 bands, 315 irreducible k-points): 9 s on 4 vCPUs (Intel Xeon).", "Together these used 35 vCPU-minutes."]}}